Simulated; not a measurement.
{"material": "amorphous Nb₀.₇Zr₀.₃O₂.₃₅ on GaN", "family": "amorphous insulators on GaN and silicon carbide", "design": {"channel": "GaN", "host": "Nb", "guest": "Zr", "share": 0.3, "nitrogen": 0}, "what": "band alignment of amorphous Nb₀.₇Zr₀.₃O₂.₃₅ on GaN(0001)", "method": "The line-up is the mean of 10 stacks in r²SCAN, and the insulator's edges are the median of 6 vibrating cells in dielectric-dependent PBE0. All were quenched with the learned potential PET-MAD. The channel's edges are HSE06's, with spin–orbit coupling. The code is our DFT code, but for the channel's lattice and spin–orbit shift and the permittivity, which are VASP's. The interfaces are abrupt, with no interlayer. A stack has a gap if r²SCAN gives it over 0.3 eV at its one k-point. The others are averaged in, and the barriers are unsound if they are the majority. The optical permittivity is from r²SCAN in VASP.", "check_against_measurements": {"summary": "Barriers for holes were compared with 18 photoemission values from three groups, mostly of simple oxides on GaN. A change of insulator within one group's values was 0.63 eV off, against 1.03 eV for predicting no change, but among the metal oxides alone it was hardly better than predicting no change. Barriers for electrons failed the same check (1.6 eV off, no better than no change), and oxynitrides, the interface's own dipole and the other properties are unchecked.", "properties": {"barrier for holes": {"bar": "missed, with an error in a change of 0.63 eV, where 0.5 was allowed and predicting no change gives 1.03", "least_change_taken_as_resolved": "0.65 eV"}}, "failed": {"barrier for electrons": "an error in a change of 1.63 eV, against a bar of 0.50 and 1.60 for predicting no change"}}, "known_limit": "Against 12 measured cases on GaN and SiC, ten of this method's conduction edges were within about 0.8 eV, as often high as low. MgO's was about 3 eV too low, and that of an oxide of Al and Ti 1.5 eV too high. So a change in the barrier for electrons between insulators was no better than predicting none.", "caveats": ["By our own rule, a cell is partly crystallised if its cations' strongest Bragg peak is over half a perfect crystal's. Glassy ones have 0.15 to 0.4 of it, and some lie between.", "The hybrid's gaps of these glasses can miss those of real films by about 2 eV either way. Silica's is 9.9 eV against a measured 8.9 (Afanas'ev and Stesmans, 2000), and MgO's barriers on GaN are 2.3 eV for holes and 0.1 for electrons, against a measured 1.2 and 2.8 (Supardan and colleagues, 2019)."], "percent_of_stacks_with_a_gap": 100.0, "channel_gap_ev": 3.154, "values": {"electron_barrier_ev": 0.908, "hole_barrier_ev": 1.255, "insulator_gap_ev": 5.317}, "standard_errors_of_sampling": {"electron_barrier_ev": 0.118, "hole_barrier_ev": 0.115, "insulator_gap_ev": 0.073}, "partly_crystallised_but_counted_with_the_rest": {"stacks": "0 of 10", "cells_of_the_glass": "1 of 6"}, "definitions": "The barrier for holes is the channel's valence edge less the insulator's, and that for electrons is the insulator's conduction edge less the channel's. By our own rule, the glass's valence edge passes over one filled level for every 20 anions, which in oxides usually puts it 0.2 to 0.7 eV under the highest, and with nitrogen can put it further. Its conduction edge passes over up to as many empty levels that are spread over fewer than ten atoms.", "run_times": ["r²SCAN and HSE06 on the channel's crystal in our DFT code (4 atoms): 11 s on 16 vCPUs (Intel Xeon).", "melt, quench and vibrations of the glass with PET-MAD, 6 runs (97 atoms): 950 to 1,126 s each on 4 vCPUs (Intel Xeon).", "r²SCAN relaxation of the glass in our DFT code, 6 runs (97 atoms): 210 to 1,498 s each on 16 vCPUs (AMD EPYC, Intel Xeon).", "levels of the glass in our DFT code, once with HSE06 and twice with dielectric-dependent PBE0, 6 runs (97 atoms): 181 to 534 s each on 16 vCPUs (AMD EPYC, Intel Xeon).", "melt and quench of the insulator on the channel with PET-MAD, 10 runs (281 atoms): 799 to 6,387 s each on 16 vCPUs (AMD EPYC, Intel Xeon).", "r²SCAN relaxation of the stack in our DFT code, 10 runs (371 atoms): 450 to 1,411 s each on 16 vCPUs (AMD EPYC, Intel Xeon)."]}